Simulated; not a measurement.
{"formula": "SrCr10O15", "space_group": "Cmce", "property": "magnetic ground state among collinear orders", "method": {"name": "r²SCAN+U (U = 1 eV on Cr)", "program": "dft", "known_error": "On oxides and halides with a U in our tests, it told rightly whether a magnet has a net moment or is an antiferromagnet in 158 of 184, missed measured ordered moments by 0.3 μB on average, and gave an order to 10 of 11 that really have none. Its competing phases and elements may have used any of our builds. Put on one zero, their energies agreed within 0.13 meV per atom in nine of ten, but about one magnetic run in fifty ended in another state."}, "notes": ["The moments are spins alone, and a site's is that within a sphere whose radius is about 0.4 of its atom's shortest bond.", "A label such as Cr1 counts that element's sites, in the structure's order.", "In our tests on oxides, the gap in r²SCAN with a U missed measured ones by 0.5 eV on average, and was about as often too wide as too narrow."], "caution": "Some of these results are doubtful; see the notes after them.", "values": {"magnetic_order": "antiferromagnetic", "kind_of_order_is_decided_in_this_method": true, "net_moment_μB_per_formula_unit": 0.0, "site_moments_μB": {"Cr1": [2.76, -2.76], "Cr2": [2.71, -2.71, 2.35, -2.35], "Cr3": [2.39, -2.39, 2.36, -2.36]}, "list_of_orders": [{"order": "the ground state's order (spins opposed in all of the Cr3–Cr3 pairs at 2.56 Å, all at 2.81 Å, all of the Cr2–Cr2 pairs at 2.91 Å, half of the Cr1–Cr2 pairs at 3.12 Å, none of the Cr2–Cr3 pairs at 3.77 Å, half of the Cr1–Cr3 pairs at 3.96 Å and all of the Cr3–Cr3 pairs at 3.98 Å)", "energy_meV_per_magnetic_atom": -52}, {"order": "spins opposed in all of the Cr3–Cr3 pairs at 2.56 Å, none at 2.81 Å, none of the Cr2–Cr2 pairs at 2.91 Å, none of the Cr1–Cr2 pairs at 3.12 Å, none of the Cr2–Cr3 pairs at 3.77 Å, all of the Cr1–Cr3 pairs at 3.96 Å and none of the Cr3–Cr3 pairs at 3.98 Å", "energy_meV_per_magnetic_atom": -50}, {"order": "spins opposed in all of the Cr3–Cr3 pairs at 2.56 Å, all at 2.81 Å, none of the Cr2–Cr2 pairs at 2.91 Å, none of the Cr1–Cr2 pairs at 3.12 Å, half of the Cr2–Cr3 pairs at 3.77 Å, half of the Cr1–Cr3 pairs at 3.96 Å and all of the Cr3–Cr3 pairs at 3.98 Å", "energy_meV_per_magnetic_atom": -47}, {"order": "spins opposed in all of the Cr3–Cr3 pairs at 2.56 Å, all at 2.81 Å, none of the Cr2–Cr2 pairs at 2.91 Å, all of the Cr1–Cr2 pairs at 3.12 Å, none of the Cr2–Cr3 pairs at 3.77 Å, all of the Cr1–Cr3 pairs at 3.96 Å and all of the Cr3–Cr3 pairs at 3.98 Å", "energy_meV_per_magnetic_atom": -3.2}, {"order": "parallel spins", "energy_meV_per_magnetic_atom": 0}]}, "structure": {"cell": {"a": 11.47, "b": 10.147, "c": 9.369}, "sites": [["Sr", "4a", 0, 0, 0], ["Cr", "8f", 0, 0.1844, 0.3655], ["Cr", "16g", 0.1262, 0.0824, 0.6444], ["Cr", "16g", 0.2452, 0.1644, 0.1161], ["O", "4b", 0.5, 0, 0], ["O", "8d", 0.2533, 0, 0], ["O", "8e", 0.25, 0.3166, 0.25], ["O", "8f", 0, 0.1409, 0.7666], ["O", "16g", 0.1284, 0.2365, 0.5055], ["O", "16g", 0.1299, 0.0922, 0.2562]], "relaxed_in": "r²SCAN+U (U = 1 eV on Cr)", "starting_structure": "a measured one from the Crystallography Open Database"}, "ground_state": {"method": "r²SCAN+U", "program": "dft", "energy_above_hull_meV_per_atom": 65}, "notes_on_the_results": {"notes": ["By their coarse meshes of k-points, the list's energies can be several meV off.", "The lowest calculated mixture of competing phases rests on the fitted energy of Cr, with which that metal's compounds are usually off by 0.1 eV for each of its atoms, and seldom by over 0.3. Alloys and other metal-rich compounds of Cr are left out in r²SCAN+U, and one of them might lower the mixture.", "Spins are opposed in all of the Cr3–Cr3 pairs at 2.51 Å and in all at 2.79 Å. The pairs that O bridges at over 140° are Cr–O–Cr at 3.98 Å (164 to 175°), 2/3 opposed; and Cr–O–Cr at 4.30 Å (180°) and 4.51 Å (180°), all parallel.", "This is the lowest state found from 80 collinear starts. The list's distances and energies, per Cr, are from rougher runs with fewer k-points, on the structure relaxed from parallel spins. With the two compared states relaxed and with the full k-points, this state lies 72 meV per Cr below parallel spins. The list leaves out further states, from −42 up.", "In its magnetic order, a distortion strains the crystal by up to 0.4% and shifts atoms by up to 0.06 Å, which is averaged out in the structure that is given. Before that averaging, half of Cr2 has 6 O at 1.96 to 2.15 Å and half has 6 O at 1.92 to 2.15 Å.", "The electrons with a U may settle in several states, and this is the lowest that a search found in this cell."]}}